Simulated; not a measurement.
{"formula": "YSnF7", "space_group": "P2_1/c", "property": "point defect", "of": {"defect": "Zr on Y's site"}, "method": {"name": "r²SCAN supercell at one k-point, searched from several starting structures in PBEsol, corrected for its size, and set against HSE06's band edges", "program": "VASP 6.6.1, with our DFT code for the band edges and the permittivity, and pydefect 0.10.1 for the correction"}, "notes": ["Charges from +1 to −3 were calculated, in a supercell of 72 atoms whose images lie 10.5 Å apart. There, at one mean-value k-point, away from Γ, VASP relaxed 21 defect structures with PBEsol, and then, with r²SCAN, the best at each charge that the defect held. A relaxation stops, often at its first step in the second functional, once it is predicted to gain under 4 meV more in the first or 8 meV in the second, and that gain is counted. One that runs out of steps may have up to 50 meV left. The size correction (after Kumagai and Oba) uses a static permittivity of 5.8 to 6.6 by axis.", "Each charge's spin was chosen at a k-point that splits degenerate levels, and in PBEsol unless another came close there, so a higher one may be the true one. Only the nearest neighbours are listed, so longer bonds may be left out.", "The remaining notes are on the crystal's structure and ground state.", "The gap of a halide in r²SCAN is typically 25 to 35% too narrow, by our tests."], "caution": "Some of these results are doubtful; see the notes after them.", "values": {"stable_charges": null, "transition_levels": null, "formation_energy_with_fermi_level_at_valence_band_top_eV": null, "formation_energy_with_fermi_level_in_mid_gap_eV": null}, "structure": {"cell": {"a": 8.868, "b": 5.563, "c": 11.966, "beta": 117.62}, "sites": [["Y", "4e", 0.1866, 0.2416, 0.2654], ["Sn", "4e", 0.2719, 0.7433, 0.0431], ["F", "4e", 0.0226, 0.7415, 0.9462], ["F", "4e", 0.0327, 0.5864, 0.7332], ["F", "4e", 0.2558, 0.5448, 0.1741], ["F", "4e", 0.2723, 0.0252, 0.1426], ["F", "4e", 0.2782, 0.055, 0.4553], ["F", "4e", 0.2908, 0.5492, 0.4171], ["F", "4e", 0.479, 0.2268, 0.3605]], "relaxed_in": "r²SCAN", "starting_structure": "a calculated one from the Materials Project"}, "ground_state": {"method": "r²SCAN", "program": "our DFT code", "energy_above_hull_meV_per_atom": 0, "magnetic_order": "none"}, "notes_on_the_results": {"notes": ["The band edges are HSE06's, by our DFT code, 7.7 eV apart. Aligned by the mean electrostatic potential, HSE06's valence-band top lies 1.08 eV below r²SCAN's, and its conduction-band bottom 0.35 eV above r²SCAN's, whose gap is 6.24 eV with the supercell's settings. These values leave out spin–orbit coupling, which hardly changes the ground state's gap. Unless it is said below, a deep level stays put while those edges move, so its depth changes by that edge's shift.", "The defect's levels aren't settled, since at a charge of −3 the whole cell rearranged. Started from the same rearrangement, the perfect supercell gains nothing that matters in PBEsol, so the rearrangement is the defect's own, and reaches too far for this cell.", "The study goes on without counting those runs of the defect, so none of the numbers below is settled. As the Fermi level rises through the gap, the defect's charge goes from +1 to 0, then −1, then −3. (+1/0) lies 5.28 eV above the valence-band top and 2.38 eV below the conduction-band bottom: its electron traps itself on a single Sn (one with 6 F neighbours). That comes from the closed shell's own orbital, counted from the band edge, which avoids the self-interaction that spreads such a carrier. This level moves with that edge, so HSE06's shift is no part of its depth. In our tests an electron that spreads this far over its neighbours came out up to 1 eV deeper than in HSE06, where that charge often wasn't stable. (0/−1) isn't settled: it comes out 6.66 eV above the valence-band top and 1.01 eV below the conduction-band bottom, but would move towards the trapped electron's level by as much as that one is too deep. The crossing (+1/−1) doesn't depend on that, and lies 5.97 eV above the valence-band top. (−1/−3) lies 6.91 eV above the valence-band top and 0.76 eV below the conduction-band bottom. It takes more than one electron at once (negative U), and there the charge −2 lies 0.28 eV higher. A missing state could only deepen the donor level.", "At a charge of +1, it has 8 F at 2.02 to 2.26 Å, where Y had 8 F at 2.17 to 2.35 Å. At a charge of −1, it has 8 F at 1.95 to 2.24 Å, where Y had 8 F at 2.17 to 2.35 Å, and one F atom has moved 2.1 Å towards the defect's site. At a charge of −3, it has 8 F at 1.97 to 2.32 Å, where Y had 8 F at 2.17 to 2.35 Å, and one F atom has moved 2.1 Å towards the defect's site. At a charge of 0 the defect has the trapped electron. 49% of its orbital is on one Sn, with 39% in all on five F nearby. The Sn's 6 bonds to F, of 1.96 to 2.05 Å, lengthen by between 0.08 and 0.28 Å.", "Formation energy, not settled: −0.83 eV with the Fermi level in mid-gap (−4.66 eV at the valence-band top and −1.90 eV at the conduction-band bottom), under the conditions of growth that favour the defect most, with chemical potentials, counted from the elements at 0 K, of −8.44 eV for Zr and −9.46 eV for Y, in equilibrium with solid SnF₃ (structure by analogy) and solid ZrF₄ from the Materials Project. Where the energy is below zero, the defect would form until it had moved the Fermi level.", "At a charge of 0 the defect can capture a hole from the valence-band top, which frees 5.28 eV. Its luminescence isn't settled, since its levels aren't, so these numbers are only for information. The atoms then move, by 3.6 amu^½ Å in mass-weighted distance, and give 2.16 eV to phonons, so the emission peaks at 3.12 eV. Of that relaxation, 0.47 eV is the correction for the cell's size, mostly for the ions' polarisation beyond it. The motion and its forces are only those within the cell. By the forces that set off that motion, the phonons' mean energy is 58 meV, and so the Huang–Rhys factor is 37. That makes the band 0.84 eV wide at half its height in the cold, and 0.93 eV at 300 K. The two states' parabolas cross 1.1 eV up, which is the classical barrier to capture without light. Any error in HSE06's gap passes into these energies.", "At a charge of −3 at least one starting structure didn't settle, or rearranged the whole cell, and is left out. Where Zr has a partly filled d or f shell, its levels are less sure, since r²SCAN misplaces such a shell.", "These further numbers aren't settled. Another state at a charge of −3 isn't counted, since the whole cell rearranged. If it is counted, then by r²SCAN's own states, at +1, 0, −1, −2 and −3, without the trapped one, (−1/−3) lies 0.90 eV below the conduction-band bottom."], "on_the_method": {"known_error": "Twenty donors' levels were 0.15 eV from measured ones on average, but the seven deeper than 0.1 eV were 0.4 off and the worst 1.4; formation energies were 0.5 eV off for Schottky and Frenkel pairs, nearly all in halides, and a like calculation of neutral oxygen vacancies was 0.8 eV off."}}, "run_times": {"this_property": ["Our DFT code, r²SCAN single point (36 atoms, 24 k-points): 19 s on 4 vCPUs (Intel Xeon).", "Our DFT code, HSE06 single point (36 atoms, 12 k-points): 1.7 min on 16 vCPUs (Intel Xeon).", "Our DFT code, r²SCAN single point with band energies (36 atoms, 48 k-points, bands at 4 k-points): 18 s on 16 vCPUs (Intel Xeon).", "Our DFT code, r²SCAN DFPT Γ-point phonons, permittivity and Born charges with their ground state (36 atoms, 24 k-points, further k-points of its own for the field's response): 2.0 min on 16 vCPUs (AMD EPYC).", "pydefect, finite-size charge corrections, 29 runs: 1 to 3 s each on 4 vCPUs, summing to 70 s.", "Its runs, timed or not, include those on the perfect crystal, and any on an element, but not those behind its hull of competing phases."]}}